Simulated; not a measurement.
{"property": "hyperfine couplings of a paramagnetic defect, as ESR and ENDOR would see them", "host": "zinc-blende GaAs", "formula": "GaAs", "defect": "Si on a site of Ga next to a vacancy of As", "symbol": "Si_Ga–v_As", "charge": 1, "spin_S": "1/2", "method": "Every coupling is calculated by DFT, and not measured, in the plane-wave PAW program VASP 6.6.1 (a patched build), with the tensors as in Szász, Hornos, Marsman and Gali (Phys. Rev. B 88, 075202). Each is under its method's name: the screened hybrid HSE06; DD-PBE0, an unscreened hybrid with a share of 1/ε∞ = 0.086 of exact exchange (with ε∞ from r²SCAN in our DFT code); the meta-GGA r²SCAN; or the GGA PBEsol. With less exact exchange a trapped carrier tends to spread further. The cell has 216 sites, on r²SCAN's lattice from our DFT code, with one mean-value k-point, a cutoff of 280 eV and the PAW files As_GW, Ga_GW and Si_GW. The starting structure and the spin came from an earlier search over sites, shapes and spins, in r²SCAN and HSE06 in our DFT code. HSE06 relaxed it at that spin, aiming at forces under 0.05 eV/Å. Each method was then made self-consistent at that one structure and spin, from HSE06's orbitals. To show the one k-point's error, which is probably smaller in the hybrids, PBEsol was also run on a 2×2×2 Monkhorst–Pack mesh. It leaves out the frozen core's polarisation at As, Ga and Si. No quadrupole coupling is given for Ga, as the field gradient there depends too much on the PAW file or on spin–orbit coupling. The calculation is scalar-relativistic, with no spin–orbit coupling, and so has no g shift and no orbital term. It has no vibrations either. Nuclear spins, moments and abundances are from EasySpin's table, after Stone (IAEA INDC(NDS)-0658 and 0650).", "lab_check": "For nuclei other than transition-metal guests' own, the method passed its check against 73 measured couplings of 45 centres: HSE06's median error in a coupling's size was 7%, with 65 within 30%. DD-PBE0's was 7%, r²SCAN's 10% and PBEsol's 19%. HSE06's median error in 16 measured quadrupole couplings' sizes was 8%, and 58 of 71 centres had the point group of their source's model. Signs weren't checked, and many of the measured values were read from abstracts or from others' tables. Another 8 measured centres have no finished calculation.", "known_error": "In tests in HSE06 on a few centres, the largest coupling of the atom with the most spin changed by up to 7% in a cell twice as large (5 centres, in SiC, AlN, Si₃N₄ and HfO₂), by up to 3% with a higher cutoff and finer grids (9 centres), and by under 1% when relaxed further (10). In the first two of those tests, weaker couplings changed by up to 11% and 6%. All of those were at the Γ point. For five more centres in smaller cells of InGaZnO₄, In₂O₃ and ZnO, three of them at a mean-value point, the higher cutoff and finer grids changed none by over 4%. In narrower gaps the spin reaches further, and the errors are larger: for Se⁺ in Si, in PBEsol, 512 sites on a mesh changed the nearest Si's coupling by about 20%, and a weaker one by over a factor of two. Each PAW file was tested on a few small radicals or free ions, against all-electron X2C in PySCF in the same functional, with the coupling's operator by our own code. Each isotope below has VASP's error in a for the worst test with s-like spin, and for the worst with pure p or d spin, whose a comes from polarisation alone, where there was such a test. Those errors are percentages of the all-electron HSE06 value, and a positive one lies on the side away from zero. With p or d spin, much of r²SCAN's and PBEsol's difference from HSE06 in a is this error in the core's treatment, so b and the atoms' spins compare the functionals more fairly. The field gradients weren't tested in that way. Quadrupole couplings of B, Zn, Ga, Ge and In may be somewhat off. Searching 61 defects again, with three times the random moves, found a lower state at 7 of their 183 stable charges (4%).", "definitions": "Couplings are for H = S·A·I, with the state's whole spin S, and include the sign of the isotope's magnetic moment. The isotropic part a is the contact term. The axial part b is half of the dipolar principal value of largest size, so an axial tensor has a + 2b along its axis and a − b across it. At g = 2, 28.0 MHz splits a line by 1 mT. Vzz is the electric field gradient's principal value of largest size, and η is |Vxx − Vyy|/|Vzz|. In the methods other than HSE06, b and Vzz are from the principal values whose axes lie nearest to HSE06's. An atom's spin is the net spin, in electrons, of all the space that is nearer to it than to any other atom, so a vacancy's is shared among its neighbours. The parts by angular momentum are those within its PAW sphere, which misses much of a diffuse orbital and can take in some of a neighbour's. Places are in Å from the defect's middle. They and the axes are in the Cartesian frame of the primitive cell below. A small v is a vacancy.", "notes": ["In the search this charge was never the lowest, at any Fermi level in the gap, so it would be seen only out of equilibrium, as after light or irradiation."], "structure_in_HSE06": {"in_words": "One Si lies on a 4-fold site of Ga, with 3 As at 2.39 Å. A 4-fold site of As is empty, 2.45 Å from the Si.", "atoms_as_element_x_y_z_spin": ["Si 0.71 -0.70 0.71 0.43", "Ga -1.78 2.05 0.35 0.05", "Ga 0.35 2.06 -1.78 0.05", "As 2.11 0.64 2.11 0.05", "As 2.10 -2.11 -0.63 0.05", "As -0.63 -2.11 2.10 0.05", "Ga -2.35 -0.91 -2.35 0.00"]}, "spin_on_all_atoms_by_element": {"HSE06": {"As": 0.33, "Ga": 0.24, "Si": 0.43}, "DD-PBE0": {"As": 0.35, "Ga": 0.26, "Si": 0.39}, "r²SCAN": {"As": 0.33, "Ga": 0.24, "Si": 0.43}, "PBEsol": {"As": 0.38, "Ga": 0.27, "Si": 0.35}, "PBEsol on the mesh": {"As": 0.42, "Ga": 0.26, "Si": 0.32}}, "isotopes": {"²⁹Si": {"I": "1/2", "γ/2π_MHz/T": -8.465, "natural_abundance_percent": 4.6832, "tests_on_radicals": {"with s-like spin": {"all_electron_a_in_HSE06_MHz": -416, "VASP's_error_percent": {"HSE06": 1, "r²SCAN": -5, "PBEsol": 2}}, "with pure p spin": {"all_electron_a_in_HSE06_MHz": -145, "VASP's_error_percent": {"HSE06": 3, "r²SCAN": -15, "PBEsol": 8}}, "VASP's_error_in_b_in_HSE06_percent": -1}}, "⁶⁹Ga": {"I": "3/2", "γ/2π_MHz/T": 10.248, "Q_barn": 0.171, "natural_abundance_percent": 60.108, "tests_on_radicals": {"with s-like spin": {"all_electron_a_in_HSE06_MHz": 1783, "VASP's_error_percent": {"HSE06": 1, "r²SCAN": -4, "PBEsol": 1}}, "with pure p spin": {"all_electron_a_in_HSE06_MHz": -310, "VASP's_error_percent": {"HSE06": 6, "r²SCAN": 39, "PBEsol": 2}}, "VASP's_error_in_b_in_HSE06_percent": 3}}, "⁷⁵As": {"I": "3/2", "γ/2π_MHz/T": 7.315, "Q_barn": 0.314, "natural_abundance_percent": 100.0, "tests_on_radicals": {"with s-like spin": {"all_electron_a_in_HSE06_MHz": 1127, "VASP's_error_percent": {"HSE06": 2, "r²SCAN": -3, "PBEsol": 3}}, "with pure p spin": {"all_electron_a_in_HSE06_MHz": -25.0, "VASP's_error_percent": {"HSE06": 43, "r²SCAN": 218, "PBEsol": -30}}, "VASP's_error_in_b_in_HSE06_percent": 1}}}, "about_the_shells": "No symmetry was imposed on the runs. The approximate point group has those of the crystal's operations that keep the nearby atoms within 0.07 Å (0.2 Å in a flexible network, if its bonds match), and the main spins and their couplings within 15%, in HSE06 or on a mesh if one was run. Spins and tensors are averaged over it, since the supercell and its k-point often have less symmetry than the defect. Where they split like nuclei by more than that, the group found is too low. A shell is the nuclei of one element that lie about as far from the defect's middle and whose principal values match within about 5% of the largest, by symmetry or by chance. Its values are their mean, and its place, neighbours and axis are those of one of them. Only the defect's own atoms, those with the most spin and the most strongly coupled are given, and none that lies nearly as close to the defect's image in the next cell. The values are for one frozen structure, whose spin can be gathered on fewer atoms than ESR finds. A real centre that hops or tunnels between like distortions shows their average, and one on another of the host's sites may differ.", "approximate_point_group": "Cs", "shells": [{"nucleus": "²⁹Si", "count": 1, "role": "the defect's own and the one with the most spin in HSE06", "place_Å": "0.71 -0.70 0.71", "neighbours": "3 As at 2.39 Å", "spin_on_each_atom": {"HSE06": 0.434, "DD-PBE0": 0.392, "r²SCAN": 0.425, "PBEsol": 0.351, "PBEsol on the mesh": 0.318}, "spin_in_its_sphere_in_HSE06": {"s": 0.061, "p": 0.132, "d": -0.001}, "isotropic_a_MHz": {"HSE06": -544, "DD-PBE0": -494, "r²SCAN": -570, "PBEsol": -473, "PBEsol on the mesh": -432}, "axial_b_MHz": {"HSE06": -43.8, "DD-PBE0": -38.8, "r²SCAN": -42.6, "PBEsol": -33.2, "PBEsol on the mesh": -30.5}, "principal_values_in_HSE06_MHz": [-632, -500, -500], "axis_of_b_in_HSE06": "0.58 -0.57 0.58"}, {"nucleus": "⁶⁹Ga", "count": 2, "place_Å": "-1.78 2.05 0.35", "from_the_nearest_atom_with_the_most_spin_Å": 3.73, "neighbours": "3 As at 2.49 to 2.59 Å", "spin_on_each_atom": {"HSE06": 0.047, "DD-PBE0": 0.046, "r²SCAN": 0.044, "PBEsol": 0.046, "PBEsol on the mesh": 0.05}, "spin_in_its_sphere_in_HSE06": {"s": 0.017, "p": 0.016, "d": 0.004}, "isotropic_a_MHz": {"HSE06": 267, "DD-PBE0": 254, "r²SCAN": 268, "PBEsol": 240, "PBEsol on the mesh": 272}, "axial_b_MHz": {"HSE06": 9.25, "DD-PBE0": 8.29, "r²SCAN": 9.53, "PBEsol": 7.33, "PBEsol on the mesh": 7.95}, "principal_values_in_HSE06_MHz": [285, 260, 254], "axis_of_b_in_HSE06": "-0.55 0.24 0.80"}, {"nucleus": "⁶⁹Ga", "count": 2, "place_Å": "3.56 -3.57 0.76", "from_the_nearest_atom_with_the_most_spin_Å": 4.04, "neighbours": "4 As at 2.44 to 2.49 Å", "spin_on_each_atom": {"HSE06": 0.027, "DD-PBE0": 0.027, "r²SCAN": 0.027, "PBEsol": 0.027, "PBEsol on the mesh": 0.025}, "spin_in_its_sphere_in_HSE06": {"s": 0.005, "p": 0.018, "d": 0.003}, "isotropic_a_MHz": {"PBEsol": 81.7, "PBEsol on the mesh": 61.0}, "axial_b_MHz": {"HSE06": 8.37, "DD-PBE0": 7.94, "r²SCAN": 8.67, "PBEsol": 7.28, "PBEsol on the mesh": 7.35}, "principal_values_in_HSE06_MHz": [89.6, 65.0, 63.9], "axis_of_b_in_HSE06": "0.54 -0.53 0.65"}, {"nucleus": "⁷⁵As", "count": 2, "place_Å": "-0.73 3.52 -3.49", "from_the_nearest_atom_with_the_most_spin_Å": 6.13, "neighbours": "4 Ga at 2.44 to 2.50 Å", "spin_on_each_atom": {"HSE06": 0.032, "DD-PBE0": 0.031, "r²SCAN": 0.033, "PBEsol": 0.031, "PBEsol on the mesh": 0.036}, "spin_in_its_sphere_in_HSE06": {"s": 0.003, "p": 0.016}, "isotropic_a_MHz": {"HSE06": 66.7, "DD-PBE0": 63.0, "r²SCAN": 70.5, "PBEsol": 63.7, "PBEsol on the mesh": 51.5}, "axial_b_MHz": {"HSE06": 10.9, "DD-PBE0": 10.6, "r²SCAN": 11.3, "PBEsol": 10.2, "PBEsol on the mesh": 12.6}, "principal_values_in_HSE06_MHz": [88.4, 56.5, 55.1], "axis_of_b_in_HSE06": "0.46 -0.62 0.63", "quadrupole_coupling_eQVzz/h_MHz": {"HSE06": 26.7, "DD-PBE0": 28.2, "r²SCAN": 27.6, "PBEsol": 28.9, "PBEsol on the mesh": 27.0}, "η_in_HSE06": 0.76}, {"nucleus": "⁷⁵As", "count": 2, "place_Å": "-0.63 -2.11 2.10", "from_the_nearest_atom_with_the_most_spin_Å": 2.39, "neighbours": "1 Si at 2.39 Å and 3 Ga at 2.48 to 2.49 Å", "spin_on_each_atom": {"HSE06": 0.053, "DD-PBE0": 0.052, "r²SCAN": 0.049, "PBEsol": 0.05, "PBEsol on the mesh": 0.049}, "spin_in_its_sphere_in_HSE06": {"s": 0.002, "p": 0.024, "d": 0.002}, "isotropic_a_MHz": {"HSE06": 39.7, "DD-PBE0": 39.8, "r²SCAN": 48.2, "PBEsol": 44.9, "PBEsol on the mesh": 42.4}, "axial_b_MHz": {"HSE06": 19.4, "DD-PBE0": 18.4, "r²SCAN": 18.6, "PBEsol": 16.9, "PBEsol on the mesh": 17.2}, "principal_values_in_HSE06_MHz": [78.5, 23.1, 17.6], "axis_of_b_in_HSE06": "0.16 0.72 -0.68", "quadrupole_coupling_eQVzz/h_MHz": {"HSE06": 61.0, "DD-PBE0": 56.7, "r²SCAN": 58.2, "PBEsol": 50.9, "PBEsol on the mesh": 47.7}, "η_in_HSE06": 0.31}, {"nucleus": "⁶⁹Ga", "count": 1, "place_Å": "3.56 -0.76 3.56", "from_the_nearest_atom_with_the_most_spin_Å": 4.04, "neighbours": "4 As at 2.44 to 2.49 Å", "spin_on_each_atom": {"HSE06": 0.025, "DD-PBE0": 0.025, "r²SCAN": 0.025, "PBEsol": 0.025, "PBEsol on the mesh": 0.022}, "spin_in_its_sphere_in_HSE06": {"s": 0.004, "p": 0.017, "d": 0.003}, "isotropic_a_MHz": {"PBEsol": 74.4, "PBEsol on the mesh": 52.3}, "axial_b_MHz": {"HSE06": 7.79, "DD-PBE0": 7.53, "r²SCAN": 8.05, "PBEsol": 7.07, "PBEsol on the mesh": 6.7}, "principal_values_in_HSE06_MHz": [78.0, 55.1, 54.1], "axis_of_b_in_HSE06": "-0.55 0.63 -0.55"}, {"nucleus": "⁷⁵As", "count": 1, "place_Å": "2.11 0.64 2.11", "from_the_nearest_atom_with_the_most_spin_Å": 2.39, "neighbours": "1 Si at 2.39 Å and 3 Ga at 2.49 Å", "spin_on_each_atom": {"HSE06": 0.046, "DD-PBE0": 0.045, "r²SCAN": 0.042, "PBEsol": 0.044, "PBEsol on the mesh": 0.041}, "spin_in_its_sphere_in_HSE06": {"s": 0.002, "p": 0.021, "d": 0.002}, "isotropic_a_MHz": {"HSE06": 33.9, "DD-PBE0": 36.7, "r²SCAN": 42.6, "PBEsol": 44.7, "PBEsol on the mesh": 37.2}, "axial_b_MHz": {"HSE06": 17.4, "DD-PBE0": 16.6, "r²SCAN": 16.6, "PBEsol": 15.4, "PBEsol on the mesh": 14.7}, "principal_values_in_HSE06_MHz": [68.7, 19.4, 13.7], "axis_of_b_in_HSE06": "0.70 0.08 0.70", "quadrupole_coupling_eQVzz/h_MHz": {"HSE06": 61.8, "DD-PBE0": 56.5, "r²SCAN": 58.8, "PBEsol": 49.8, "PBEsol on the mesh": 47.9}, "η_in_HSE06": 0.31}, {"nucleus": "⁷⁵As", "count": 2, "place_Å": "-0.70 -4.96 4.96", "from_the_nearest_atom_with_the_most_spin_Å": 6.18, "neighbours": "4 Ga at 2.45 to 2.46 Å", "spin_on_each_atom": {"HSE06": 0.016, "DD-PBE0": 0.017, "r²SCAN": 0.017, "PBEsol": 0.017, "PBEsol on the mesh": 0.018}, "spin_in_its_sphere_in_HSE06": {"s": 0.001, "p": 0.008}, "isotropic_a_MHz": {"PBEsol": 30.4, "PBEsol on the mesh": 22.4}, "axial_b_MHz": {"HSE06": 5.62, "DD-PBE0": 5.66, "r²SCAN": 5.93, "PBEsol": 5.47, "PBEsol on the mesh": 6.38}, "principal_values_in_HSE06_MHz": [38.4, 22.0, 21.2], "axis_of_b_in_HSE06": "-0.49 -0.61 0.62", "quadrupole_coupling_eQVzz/h_MHz": {"HSE06": 9.84, "DD-PBE0": 9.92, "r²SCAN": 9.7, "PBEsol": 10.3, "PBEsol on the mesh": 8.68}, "η_in_HSE06": 0.66}], "agreement_between_methods": {"about": "Each is against HSE06. The overlap is 1 − Σ|s − s′|/Σ(|s| + |s′|) over all atoms, and is 1 where their spins are the same. The counts and the mean are over the shells above that have a principal value of 5 MHz or more in HSE06, and the mean is of the changes' sizes, in the principal value whose axis lies nearest to that of HSE06's largest.", "DD-PBE0": {"overlap_of_the_atoms'_spins": 0.95, "shells_with_the_same_sign_of_a": "8 of 8", "same_strongest_shell": true, "mean_change_in_the_largest_principal_value_percent": 4}, "r²SCAN": {"overlap_of_the_atoms'_spins": 0.97, "shells_with_the_same_sign_of_a": "8 of 8", "same_strongest_shell": true, "mean_change_in_the_largest_principal_value_percent": 6}, "PBEsol": {"overlap_of_the_atoms'_spins": 0.91, "shells_with_the_same_sign_of_a": "8 of 8", "same_strongest_shell": true, "mean_change_in_the_largest_principal_value_percent": 9}}, "host_crystal": {"space_group": "F-43m", "primitive_cell_Å": ["2.8340 -2.8341 0.0000", "-2.8340 0.0000 -2.8340", "2.8340 2.8341 0.0000"], "supercell_matrix": [[3, 6, 3], [3, 0, 3], [3, 0, -3]], "nearest_image_Å": 17}, "run_times": ["a rough start in PBEsol or PBEsol+U, an HSE06 relaxation, and the couplings in HSE06 and then in the three other methods, and in PBEsol on a mesh, in VASP (215 atoms): 7,631 s on 32 vCPUs (AMD EPYC)."]}